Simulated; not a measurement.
{"formula": "CaSnV2O8", "space_group": "C2/m", "property": "Seebeck coefficient against doping and temperature", "of": {"carriers": "holes"}, "method": {"name": "Boltzmann equation at a constant relaxation time, on HSE06's bands with spin–orbit coupling, as our own script fitted them to its levels and r²SCAN's", "program": "The DFT code and BoltzTraP2 26.3.1", "known_error": "In our only tests with gaps over 1 eV in r²SCAN, on three oxides and TiCoSb, whose gaps reach 2.2 eV, it fell short of all 14 measured coefficients, typically by a third."}, "notes": ["BoltzTraP2 interpolated the bands from 331 k-points that symmetry leaves distinct, and misses further points near the edges by about 1 meV.", "Each mass is that of one parabolic band with as many holes and the same conductivity or Seebeck coefficient.", "The values without an axis are for grains of all orientations side by side. In so low a symmetry the axes are the conductivity's principal ones, which are found anew at each doping and temperature.", "While one sign of carrier conducts, the coefficient depends on how the relaxation time changes with energy, and not on its length. The second set of values has scattering in proportion to the density of states, which in doped crystals missed measurements by more, nearly always falling short, and sometimes had the wrong sign.", "Doping only moves the Fermi level in the static crystal's bands, which is crude at 10²¹ per cm³. Phonon drag and polarons are left out, and whether the crystal can be so doped or so heated isn't calculated.", "The remaining notes are on the crystal's structure and ground state.", "In our tests on thirteen oxides of pentavalent V, the gap in r²SCAN was from 13% narrower than the measured one to 30% wider, and more often wider."], "caution": "Some of these results are doubtful; see the notes after them.", "values": {"net_doping_per_cm3": [1e+18, 1e+19, 1e+20, 1e+21], "seebeck_coefficient_microvolt_per_K": {"300 K": [611, 413, 224, 83], "600 K": [714, 516, 321, 148], "900 K": [773, 574, 378, 191]}, "seebeck_coefficient_with_scattering_by_density_of_states_microvolt_per_K": {"300 K": [546, 349, 164, 36], "600 K": [642, 444, 250, 83], "900 K": [700, 502, 306, 124]}, "seebeck_coefficient_by_axis_microvolt_per_K": {"best conducting": {"300 K": [616, 418, 229, 89], "600 K": [723, 525, 330, 156], "900 K": [779, 581, 384, 196]}, "second": {"300 K": [599, 401, 211, 68], "600 K": [692, 494, 299, 124], "900 K": [750, 552, 355, 170]}, "third": {"300 K": [602, 405, 214, 64], "600 K": [696, 498, 302, 130], "900 K": [765, 567, 370, 192]}}, "conductivity_over_relaxation_time_1e18_per_ohm_m_s": {"300 K": [0.014, 0.14, 1.4, 12], "600 K": [0.012, 0.12, 1.2, 10], "900 K": [0.0099, 0.099, 0.98, 8.9]}, "conductivity_over_relaxation_time_by_axis_1e18_per_ohm_m_s": {"best conducting": {"300 K": [0.027, 0.27, 2.7, 25], "600 K": [0.025, 0.25, 2.5, 23], "900 K": [0.022, 0.22, 2.2, 20]}, "second": {"300 K": [0.0095, 0.094, 0.9, 6.6], "600 K": [0.0071, 0.071, 0.69, 5.5], "900 K": [0.0053, 0.053, 0.52, 4.4]}, "third": {"300 K": [0.0046, 0.045, 0.44, 3.2], "600 K": [0.0035, 0.035, 0.34, 2.7], "900 K": [0.0027, 0.027, 0.27, 2.3]}}, "fermi_level_below_the_valence_band_top_eV": {"300 K": [-0.12, -0.06, 0.01, 0.13], "600 K": [-0.3, -0.18, -0.06, 0.1], "900 K": [-0.51, -0.33, -0.15, 0.05]}, "conductivity_mass_in_electron_masses": {"300 K": [2.0, 2.0, 2.1, 2.4], "600 K": [2.4, 2.4, 2.4, 2.7], "900 K": [2.8, 2.8, 2.9, 3.2]}, "seebeck_mass_in_electron_masses": {"300 K": [2.5, 2.5, 2.5, 2.9], "600 K": [2.8, 2.8, 2.8, 3.0], "900 K": [2.9, 2.9, 2.9, 3.0]}, "highest_power_factor_over_relaxation_time_1e10_W_per_m_K2_s": {"300 K": 8.4, "600 K": 23, "900 K": 33}, "doping_at_that_power_factor_per_cm3": {"300 K": 4e+20, "600 K": 1e+21, "900 K": 1e+21}, "seebeck_coefficient_at_that_power_factor_microvolt_per_K": {"300 K": 122, "600 K": 148, "900 K": 191}, "gap_of_these_bands_eV": 4.66}, "structure": {"cell": {"a": 8.543, "b": 5.712, "c": 6.95, "beta": 90}, "sites": [["Ca", "2a", 0, 0, 0], ["Sn", "2c", 0, 0, 0.5], ["V", "4i", 0.3629, 0, 0.7299], ["O", "4i", 0.2358, 0, 0.5437], ["O", "4i", 0.2708, 0, 0.936], ["O", "8j", 0.0236, 0.2418, 0.2816]], "relaxed_in": "r²SCAN", "starting_structure": "a calculated one from the Open Quantum Materials Database"}, "ground_state": {"method": "r²SCAN", "program": "dft", "energy_above_hull_meV_per_atom": 2, "magnetic_order": "none"}, "notes_on_the_results": {"notes": ["The bands are r²SCAN's, corrected by a fit to HSE06's own levels at 47 k-points. Near the edges the fit misses a point that is left out of it by about 5 meV, on average.", "The bands have a gap of 4.66 eV, against a gap of 3.49 eV in r²SCAN with spin–orbit coupling.", "Within 0.3 eV of their top, the valence bands have maxima at the zone-boundary point k = (0, 0, 0.5) (one valley) and at Γ (one valley, 0.18 eV lower). Here k is in the reciprocal axes of the conventional cell. Valleys with a barrier of under 15 meV between them count as one.", "The highest power factor is sought among the dopings of 10¹⁷ to 10²¹ per cm³ that give the coefficient the carriers' own sign, and leave the Fermi level within 0.5 eV of the gap. At 600 and 900 K it is still rising at one of those limits."]}, "run_times": {"this_property": ["r²SCAN+SOC single point with band energies, 6 runs (12 atoms, 48 k-points): from 11 s (bands at 11 k-points) to 36 s (bands at 99 k-points) on 16 vCPUs, summing to 2.2 min.", "Gaussian-process model of a hybrid's correction to the bands, 3 runs: 2 to 3 s each on 4 vCPUs (Intel Xeon), summing to 7 s.", "HSE06+SOC single point with band energies, 2 runs (12 atoms, 24 k-points, light settings): 87 s (bands at 16 k-points) and 99 s (bands at 20 k-points) on 16 vCPUs (Intel Xeon).", "BoltzTraP2, band interpolation and Boltzmann transport (12 atoms, 13 bands, 331 irreducible k-points): 6 s on 4 vCPUs (Intel Xeon).", "BoltzTraP2, band interpolation and search for valleys (12 atoms, 13 bands, 331 irreducible k-points): 3 s on 4 vCPUs (Intel Xeon).", "Together these used 86 vCPU-minutes."]}}